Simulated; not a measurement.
{"formula": "RbNaCuBr4", "space_group": "P-1", "property": "altermagnetism and spin splitting", "method": {"name": "r²SCAN+U+rVV10 (U = 3 eV on Cu)", "program": "dft", "known_error": "Its classing of a given order agreed with a second analysis for all 137 antiferromagnets in our tests, so it is as sure as the calculated order and structure."}, "notes": ["These values belong to the calculated collinear order, which may well not be the real one, and another order would have others.", "The remaining notes are on the crystal's structure and ground state.", "In our tests on five chlorides and bromides, the gap in r²SCAN with a U was up to 1.5 eV too narrow.", "r²SCAN+U+rVV10 can choose the wrong magnetic order, or give one to a crystal that really has none.", "With a U, an order of the d orbitals can distort a crystal far more than it really does."], "caution": "The crystal's structure or ground state is in some doubt; see the notes after the results.", "structure": {"cell": {"a": 6.982, "b": 7.475, "c": 8.839, "alpha": 104.84, "beta": 104, "gamma": 93.57}, "sites": [["Rb", "2i", 0.1812, 0.1786, 0.3573], ["Na", "2i", 0.2165, 0.382, 0.8937], ["Cu", "2i", 0.3404, 0.7066, 0.2396], ["Br", "2i", 0.1109, 0.7784, 0.0183], ["Br", "2i", 0.1134, 0.6487, 0.388], ["Br", "2i", 0.3869, 0.0669, 0.721], ["Br", "2i", 0.4996, 0.5683, 0.7764]], "relaxed_in": "r²SCAN+U+rVV10 (U = 3 eV on Cu)", "starting_structure": "a calculated one from the Alexandria database"}, "values": {"is_altermagnet": false, "largest_spin_moment_within_a_sphere_μB": 0.48}, "ground_state": {"method": "r²SCAN+U+rVV10", "program": "dft", "energy_above_hull_meV_per_atom": 48, "magnetic_order": "antiferromagnetic"}, "notes_on_the_results": {"notes": ["In the calculated order, spins are opposed in all of the Cu–Cu pairs at 5.37 Å and in all at 5.58 Å. The real crystal's pattern can be another.", "It isn't an altermagnet, since an inversion takes one spin's atoms to the other's, which makes the two spins' bands the same at every k-point. None of the orders that were searched is one.", "The remaining notes are on the crystal's structure and ground state.", "The crystal's relaxation began in space group P2_1/m with 14 atoms in the primitive cell, and didn't keep that symmetry.", "Against the structure on which the magnetic orders were first compared, the lowest one's relaxation strains the crystal by up to 16.9% and shifts atoms by up to 0.99 Å."]}}